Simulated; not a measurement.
{"formula": "Pd8InTe2", "space_group": "C2/m", "property": "optical response and colour of a metal", "method": {"name": "r²SCAN", "program": "dft", "known_error": "In our tests on 21 metals, its reflectance near 633 nm missed the measured one by 4 percentage points in the median, but by 19 to 28 in copper, TiN and AuAl₂, and in an earlier test by 38 in VN."}, "notes": ["The spectrum is that of independent particles, without local fields or spin–orbit coupling. The free electrons' damping isn't calculated, but taken as 0.1 eV. The transitions between bands are smeared by 0.1 eV, and their lifetimes, which would smooth peaks and dips, are left out.", "A reflectance is a flat surface's at normal incidence, and the colour is that of its mirror reflection in daylight. They and ε are means over polarisations. The film is free-standing and has that mean ε, and the sunlight is AM1.5G. The sphere is far smaller than the wavelength, and a value for a range is a mean over photon energy.", "The lowest plasmon is taken as the first energy at which ε₁ rises through zero with an ε₂ under 2, or under 5 if that zero is sharp."], "structure": {"cell": {"a": 15.335, "b": 4.105, "c": 6.349, "beta": 109.24}, "sites": [["Pd", "4i", 0.0857, 0, 0.4564], ["Pd", "4i", 0.1776, 0, 0.9361], ["Pd", "4i", 0.3611, 0, 0.7973], ["Pd", "4i", 0.4634, 0, 0.2576], ["In", "2a", 0, 0, 0], ["Te", "4i", 0.3073, 0, 0.338]], "relaxed_in": "r²SCAN", "starting_structure": "a calculated one from the Alexandria database"}, "values": {"unscreened_plasma_energy_of_free_electrons_eV": 3.94, "least_unscreened_plasma_energy_over_polarisations_eV": 2.7, "polarisation_of_plasmon_and_onset": "in the direction in which the crystal conducts best", "lowest_plasmon_eV": null, "interband_onset_eV": null, "reflectance_percent": {"450 nm": 56, "550 nm": 61, "633 nm": 63, "650 nm": 63}, "permittivity_at_633_nm": {"ε1": -7.7, "ε2": 22}, "interband_ε2": {"0.5 eV": 55, "0.75 eV": 38, "1 eV": 38, "1.25 eV": 38, "1.5 eV": 33, "2 eV": 21, "3 eV": 9.6, "5 eV": 5.2}, "plasmonic_quality_−ε1/ε2_at_633_nm": 0.35, "colour_CIELAB": {"L*": 82, "a*": 0, "b*": 4, "C*": 4}, "sunlight_absorbed_by_an_opaque_piece_percent": 38, "daylight_through_a_10_nm_film_percent": 24, "width_of_hyperbolic_range_eV": 0.0, "absorption_of_a_small_sphere_in_water_um2_per_um3": {"400 to 700 nm": 19, "700 to 1350 nm": 4.1}, "mean_interband_ε2_from_800_to_2500_nm": 39}, "ground_state": {"method": "r²SCAN", "program": "dft", "energy_above_hull_meV_per_atom": 10, "magnetic_order": "none"}, "notes_on_the_results": {"notes": ["The free electrons' plasma energy is 3.94 eV (5.1 at 34° from c, 3.6 along b and 2.7 at 14° from a). The plasmon is given for light polarised in the direction in which the crystal conducts best. That polarisation's ε₁ first rises through zero at 5.17 eV, but with an ε₂ of 5.1 that is too damped to count as a plasmon. That polarisation has no plasmon up to 24 eV.", "For light polarised in the direction in which the crystal conducts best, the ε₂ of the transitions between bands is already over 1 at 0.3 eV, the lowest energy that is looked at, so no onset is given.", "At 633 nm, depending on the polarisation, the reflectance runs from 60 to 68%, a contrast of 8 points.", "The absorption of a small sphere of it in water has no strong, clear peak between 0.5 and 5 eV, but rises to 72 μm² per μm³ by 5 eV. The sphere's plasmon needs ε₁ near −3.5 and a small ε₂.", "From 0.55 eV to 1.49 eV, ε₁ is negative for one polarisation and positive for another, and that is the widest of several such stretches. But to count as hyperbolic it has to be larger in size than ε₂ in both, and no such range is 0.05 eV wide. Within that stretch it comes nearest at 0.91 eV, where ε is −16 + 37i at 40° from c and 15 + 36i at 21° from a."]}, "run_times": {"this_property": ["r²SCAN single point with independent-particle optics (11 atoms, 405 k-points, 192 bands, k·p interpolation between the k-points): 92 s on 16 vCPUs (AMD EPYC)."]}}